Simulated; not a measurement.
{"formula": "Hf6Co7Al16", "space_group": "Fm-3m", "property": "magnetic moments under pressure", "method": {"name": "r²SCAN, from cells of slightly less and more volume with the shape and atoms relaxed, at 0 K", "program": "dft", "known_error": "In our tests of r²SCAN on three strongly magnetic metals, the net moment's fall with pressure was within 12% of the measured one in two of them, but three times too small in YFe₂, and in 29 crystals whose d ln m/d ln V was 1 or more, another meta-GGA found no magnetic order in half, and typically differed by a factor of two in the rest."}, "notes": ["The values leave out spin–orbit coupling.", "The remaining notes are on the crystal's structure and ground state.", "r²SCAN can give a metal moments that are too large, or that the real one lacks, and can choose the wrong order."], "values": {"log_moment_slope_with_log_volume": 3.82, "hydrostatic_bulk_modulus_GPa": 143}, "structure": {"cell": {"a": 11.923}, "sites": [["Hf", "24e", 0.3039, 0, 0], ["Co", "4a", 0, 0, 0], ["Co", "24d", 0, 0.25, 0.25], ["Al", "32f", 0.1183, 0.1183, 0.1183], ["Al", "32f", 0.3337, 0.3337, 0.3337]], "relaxed_in": "r²SCAN", "starting_structure": "a calculated one from the Materials Project"}, "ground_state": {"method": "r²SCAN", "program": "dft", "energy_above_hull_meV_per_atom": 0, "magnetic_order": "ferrimagnetic"}, "notes_on_the_results": {"notes": ["With 2% less and more volume (steps of 0.02 in ln V), and the shape and atoms relaxed, in the same magnetic order, the pressure changes by +2.99 and −2.74 GPa, which is a bulk modulus of 143 GPa.", "The integral of the spin density's size, which is 0.30 μB per atom, changes by −7.74% when squeezed and by +7.56% when stretched, so d ln m/d ln V is 3.82. The net moment changes by −0.406 and +0.383 μB per formula unit."]}, "run_times": {"this_property": ["r²SCAN relaxation in a fixed cell, 3 runs (29 atoms, 6×6×6 k-mesh, spin-polarised): from 38 s (2 steps) to 1.8 min (4 steps) on 16 vCPUs (AMD EPYC), summing to 3.1 min."]}}